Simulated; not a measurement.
{"formula": "CaAg3F6", "space_group": "Cmmm", "property": "band gap and magnetic moments under pressure", "method": {"name": "r²SCAN, from cells of slightly less and more volume with the shape and atoms relaxed, at 0 K", "program": "dft", "known_error": "In our tests of r²SCAN on nine mostly stiff crystals without moments, the gap's dE/d ln V was on average 1.0 eV from the measured one and its dE/dP 7 meV per GPa, though a soft crystal's error per GPa can be many times that, and those tests say nothing of a magnet's slopes."}, "notes": ["The remaining notes are on the crystal's structure and ground state.", "r²SCAN can choose the wrong magnetic order, or give one to a crystal that really has none."], "caution": "Some of these results are doubtful; see the notes after them.", "structure": {"cell": {"a": 7.28, "b": 11.587, "c": 3.736}, "sites": [["Ag", "2a", 0, 0, 0], ["Ag", "4f", 0.25, 0.25, 0.5], ["Ca", "2b", 0.5, 0, 0], ["F", "4j", 0, 0.3825, 0.5], ["F", "8p", 0.2173, 0.1177, 0]], "relaxed_in": "r²SCAN", "starting_structure": "a calculated one from the Alexandria database"}, "values": {"gap_slope_with_pressure_meV_per_GPa": -10.9, "gap_slope_with_log_volume_eV": 0.71, "least_direct_gap_slope_with_log_volume_eV": 0.63, "log_moment_slope_with_log_volume": 0.68, "hydrostatic_bulk_modulus_GPa": 65.1}, "ground_state": {"method": "r²SCAN", "program": "dft", "energy_above_hull_meV_per_atom": 62, "band_gap_eV": 0.46, "magnetic_order": "antiferromagnetic", "kind_of_order_is_decided_in_this_method": false}, "notes_on_the_results": {"notes": ["With 2% less and more volume (steps of 0.02 in ln V), and the shape and atoms relaxed, in the same magnetic order, the pressure changes by +1.37 and −1.24 GPa, which is a bulk modulus of 65.1 GPa. Each 1% of volume changes a by 0.36%, b by 0.20% and c by 0.44%.", "The r²SCAN gap changes by −13 meV when squeezed and by +15 meV when stretched, so dE/d ln V is 0.71 eV and dE/dP is −10.9 meV per GPa.", "The least direct gap changes by −12 meV when squeezed and by +14 meV when stretched, so its dE/d ln V is 0.63 eV and its dE/dP is −9.7 meV per GPa.", "The integral of the spin density's size, which is 0.10 μB per atom, changes by −1.35% when squeezed and by +1.35% when stretched, so d ln m/d ln V is 0.68.", "In this method a strain lowers the structure's energy, so it is mechanically unstable, and these results are for it with its symmetry kept.", "A slope of under 1 eV in the volume is within the method's error, so even its sign is unsure.", "The remaining notes are on the crystal's structure and ground state.", "The magnetic order is undecided, since the lowest states are too close to rank with confidence.", "The gap depends on the order: in r²SCAN and on the same k-points, another state, with a net moment of 1.0 μB per formula unit, has a gap that is 0.25 eV narrower.", "Without a U, the gap in r²SCAN of a compound with moments on an open d shell can be several times too narrow."]}, "run_times": {"this_property": ["r²SCAN relaxation in a fixed cell, 6 runs (20 atoms, 128 k-points, spin-polarised): from 36 s to 67 s (both of those: 3 steps) on 16 vCPUs (Intel Xeon), summing to 4.8 min.", "r²SCAN single point with band energies, 3 runs (20 atoms, 128 k-points, bands at 38 k-points, spin-polarised): 34 to 50 s each on 16 vCPUs (Intel Xeon), summing to 2.2 min.", "Together these used 1.9 vCPU-hours."]}}